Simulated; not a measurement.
{"formula": "FeNi5Rh4", "space_group": "C2/m", "property": "relaxed structure and formation energy", "method": {"name": "r²SCAN", "program": "dft", "known_error": "On magnetic metals in our tests, it missed measured formation enthalpies by 0.08 eV per atom and volumes by 2% on average. Its competing phases and elements may have used any of our builds. Put on one zero, their energies agreed within 0.13 meV per atom in nine of ten, but about one magnetic run in fifty ended in another state."}, "notes": ["A learned potential took the relaxation's first steps, and DFT finished it. No distortion of lower symmetry was looked for, except any that an order of spins or orbitals brings, so the crystal may be unstable against one.", "The hull is built from a list of measured and predicted phases of these elements, in the same method. Most of those were relaxed by a learned potential and then loosely by DFT, which in a few left the potential's cell as it was.", "In our tests the cohesive energies of 22 transition metals missed by 0.4 eV per atom on average, and a compound carries its elements' errors in proportion.", "The states at the Fermi level are averaged over about 0.1 eV.", "A label such as Ni1 counts that element's sites, in the structure's order.", "The formation energy is relative to ferromagnetic bcc Fe, ferromagnetic fcc Ni and fcc Rh.", "Our list of phases has no other structure of this formula, so none was compared.", "r²SCAN puts the magnetic metals Cr, Fe and Co too low in energy beside many of their compounds, so one that has been made can seem unstable, most of all where that element is among its competing phases. In our tests, the formation energies of CoSb, Co₂P, Zr₂Co, HfCo₂, FeGe, FeSi and Cr₃Si lay about 0.1 to 0.2 eV per atom above measured ones, but those of Pt's alloys with Cr or Fe (CrPt₃, FePt, FePt₃ and Fe₃Pt) lay about as far below.", "The calculation leaves out spin–orbit coupling, which is strong on Rh, and can change or remove the moments, and with them the order and any gap.", "r²SCAN can give a metal moments that are too large, or that the real one lacks, and can choose the wrong order."], "values": {"formation_energy_eV_per_atom": -0.02, "energy_above_hull_meV_per_atom": 35, "cohesive_energy_eV_per_atom": 4.99, "band_gap_eV": 0.0, "states_at_fermi_level_per_eV_per_atom": 0.87, "unenhanced_sommerfeld_coefficient_mJ_per_K2_per_mol_of_atoms": 2.04, "density_g_per_cm3": 10.34, "volume_Å3_per_atom": 12.22, "magnetic_order": "ferromagnetic", "kind_of_order_is_decided_in_this_method": true, "net_moment_μB_per_formula_unit": 10.64, "dimensions_of_bonding": 3, "is_polar": false, "nearest_neighbours_Å": {"Ni–Rh": 2.51, "Ni–Ni": 2.55, "Fe–Rh": 2.57}, "neighbours": {"Fe": "6 Rh (4 at 2.57 and 2 at 2.58 Å) and 6 Ni (2 at 2.59 and 4 at 2.62 Å) [cuboctahedron]", "Ni1": "6 Ni (4 at 2.55 and 2 at 2.59 Å), 4 Rh at 2.56 Å and 2 Fe at 2.59 Å [cuboctahedron]", "Ni2": "7 Rh at 2.57 to 2.63 Å and 5 Ni at 2.59 Å [cuboctahedron]", "Ni3": "6 Rh at 2.51 to 2.66 Å, 4 Ni (2 at 2.55 and 2 at 2.59 Å) and 2 Fe at 2.62 Å [cuboctahedron]", "Rh1": "7 Ni (3 at 2.58 and 4 at 2.59 Å), 1 Fe at 2.58 Å and 4 Rh (2 at 2.60 and 2 at 2.64 Å) [cuboctahedron]", "Rh2": "8 Ni at 2.51 to 2.66 Å, 2 Fe at 2.57 Å and 2 Rh at 2.64 Å [cuboctahedron]"}, "shortest_distances_of_other_pairs_Å": {"Fe–Fe": 3.66}, "lowest_mixture_of_other_formulas": [{"formula": "Fe2Ni5Rh", "space_group": "Pbam", "share_of_atoms": 0.4, "formation_energy_eV_per_atom": -0.136, "structure_is_from": "Alexandria"}, {"formula": "Ni4Rh", "space_group": "I4/m", "share_of_atoms": 0.312, "formation_energy_eV_per_atom": -0.002, "structure_is_from": "Alexandria"}, {"formula": "Rh", "share_of_atoms": 0.287}], "energy_above_that_mixture_meV_per_atom": 35}, "structure": {"cell": {"a": 13.241, "b": 3.658, "c": 5.171, "beta": 102.55}, "sites": [["Fe", "2a", 0, 0, 0], ["Ni", "2c", 0, 0, 0.5], ["Ni", "4i", 0.2002, 0, 0.5984], ["Ni", "4i", 0.4004, 0, 0.2075], ["Rh", "4i", 0.1997, 0, 0.0994], ["Rh", "4i", 0.4032, 0, 0.6949]], "relaxed_in": "r²SCAN", "before_relaxation": {"source": "a calculated one from the Alexandria database", "space_group": "C2/m", "cell": {"a": 13.323, "b": 3.706, "c": 5.185, "beta": 102.65}, "sites": [["Fe", "2a", 0, 0, 0], ["Ni", "2c", 0, 0, 0.5], ["Ni", "4i", 0.1998, 0, 0.6008], ["Ni", "4i", 0.4021, 0, 0.2038], ["Rh", "4i", 0.1994, 0, 0.1008], ["Rh", "4i", 0.4027, 0, 0.6953]]}}, "run_times": {"relaxation_and_ground_state": ["The learned potential PET-OMat, first guess at the structure, which DFT may not use (10 atoms): 9 s on 4 vCPUs (AMD EPYC).", "r²SCAN single point, 2 runs (10 atoms): 16 s (80 k-points, spin-polarised) and 17 s (405 k-points, light settings) on 4 vCPUs (Intel Xeon).", "r²SCAN single point, 17 runs (spin-polarised): from 12 s (10 atoms, 392 k-points, light settings) to 3.4 min (40 atoms, 140 k-points, light settings) on 16 vCPUs, summing to 12 min.", "r²SCAN relaxation, 4 runs (spin-polarised): from 26 s (10 atoms, 360 k-points, 7 steps) to 68 s (20 atoms, 175 k-points, 5 steps) on 16 vCPUs (AMD EPYC), summing to 3.0 min.", "r²SCAN single point, with its SCF unconverged (20 atoms, 216 k-points, spin-polarised, light settings): 10 min on 16 vCPUs (Intel Xeon).", "r²SCAN single point (20 atoms, 216 k-points, spin-polarised, light settings): 9.8 min on 32 vCPUs (AMD EPYC).", "r²SCAN single point with band energies, 2 runs (10 atoms, 768 k-points, bands at 244 k-points, spin-polarised): 34 to 43 s each on 16 vCPUs (AMD EPYC).", "Together these used 12 vCPU-hours."]}}